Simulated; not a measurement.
{"formula": "BiSc6Se5", "space_group": "C2/m", "property": "orbital make-up of the electronic states", "method": {"name": "r²SCAN, with Löwdin's projections of the states", "program": "our DFT code", "known_error": "In our tests on 61 crystals, our DFT code and VASP agreed within 0.05 eV on a centre and 1 point on a share nine times in ten, but another choice of orbitals often changes a share by 10 to 60% of itself, and typically moves a centre by 0.1 eV, or by 0.3 for an early metal's d and 0.7 for a metal's p."}, "notes": ["Our DFT code projects the states on free atoms' orbitals, made orthogonal by Löwdin's method, and our own script averages over energy, so counts and shares are approximate.", "A shell's centre is the mean energy of the middle 80% of its filled states, over all its element's atoms, and its marks are the means around their 10% and 90% points. Its count includes its share of the bonds, so a formally empty shell has one too.", "Energies are from the Fermi level, and states are counted down to −17 eV. A shell may have gaps between its marks, so its centre is a mean and needn't be a level. Weight in a distant band can pull a mark far out, and the centre too.", "Densities of states are of both spins, and are converged to about 5%, except beside narrow peaks and in dips. Those at the Fermi level are averaged over about 0.1 eV, so beside a steep edge they take in its tail.", "The rest of the states lies in shells that aren't named, such as most elements' outer s, or in no orbital, as between the atoms. Most metals' empty p shells aren't projected on, so their neighbours' counts and shares take in part of that weight.", "The d shell of Sc is wide enough to take in part of the neighbours' states, so its weight in the filled states and at the Fermi level can be too high.", "These states are calculated without spin–orbit coupling, which would split Bi 6p and Se 4p."], "values": {"filled_shells": {"Bi 6s": {"electrons_per_atom": 1.6, "centre_eV": -11.76, "lower_mark_eV": -11.8, "upper_mark_eV": -10.6}, "Bi 6p": {"electrons_per_atom": 4.0, "centre_eV": -2.92, "lower_mark_eV": -5.7, "upper_mark_eV": -2.1}, "Sc 3d": {"electrons_per_atom": 1.9, "centre_eV": -3.1, "lower_mark_eV": null, "upper_mark_eV": -0.2}, "Se 4p": {"electrons_per_atom": 4.7, "centre_eV": -5.22, "lower_mark_eV": -6.5, "upper_mark_eV": -4.0}}, "states_at_the_fermi_level_per_eV_per_atom": 0.54, "mean_states_per_eV_per_atom_in_ranges_from_the_fermi_level": {"−1.5 to 0 eV": 0.27, "−0.3 to 0 eV": 0.48, "0 to 0.3 eV": 0.62, "0 to 1.5 eV": 1.32}, "shares_at_the_fermi_level_percent": {"Sc 3d": 87, "Se 4p": 4, "Bi 6p": 2, "the rest": 7}, "states_at_the_fermi_level_per_eV_per_atom_of_its_element": {"Bi 6s": 0.005, "Bi 6p": 0.15, "Sc 3d": 0.93, "Se 4p": 0.054}}, "structure": {"cell": {"a": 6.793, "b": 11.778, "c": 6.828, "beta": 109.52}, "sites": [["Bi", "2a", 0, 0, 0], ["Sc", "4i", 0.2628, 0, 0.7393], ["Sc", "8j", 0.2362, 0.3267, 0.735], ["Se", "2d", 0, 0.5, 0.5], ["Se", "4g", 0, 0.3319, 0], ["Se", "4h", 0, 0.161, 0.5]], "relaxed_in": "r²SCAN", "starting_structure": "a calculated one from the Alexandria database"}, "ground_state": {"method": "r²SCAN", "program": "our DFT code", "energy_above_hull_meV_per_atom": 54, "magnetic_order": "none"}, "notes_on_the_results": {"notes": ["Part of Sc 3d lies far down, among the s bands, which pull its lower mark down to −8.6 eV, so that isn't given as a value.", "Within 1.5 eV of the Fermi level the density of states, per eV and atom and averaged over about 0.1 eV, is highest (2.73) at the upper end of that range. Within 1.5 eV of the Fermi level it is lowest (0.053) at the lower end of that range."]}, "run_times": {"this_property": ["Our DFT code, r²SCAN single point with density of states (12 atoms, 294 k-points, 1,440-point k-mesh for the density of states): 46 s on 16 vCPUs (AMD EPYC)."]}}